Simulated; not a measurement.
{"formula": "Yb5Fe4Al17Si6", "space_group": "P4/mmm", "property": "magnetic moments under pressure", "method": {"name": "r²SCAN, from cells of slightly less and more volume with the shape and atoms relaxed, at 0 K", "program": "dft", "known_error": "In our tests of r²SCAN on three strongly magnetic metals, the net moment's fall with pressure was within 12% of the measured one in two of them, but three times too small in YFe₂, and in 29 crystals whose d ln m/d ln V was 1 or more, another meta-GGA found no magnetic order in half, and typically differed by a factor of two in the rest."}, "notes": ["The values leave out spin–orbit coupling.", "The remaining notes are on the crystal's structure and ground state.", "r²SCAN binds trivalent Yb too weakly, by about 0.6 eV for each Yb atom beyond its usual error, and divalent YbCl₂ by 0.4, in our tests against measurement. It also puts Yb's filled 4f levels too high, which narrows the gap of a compound of divalent Yb or closes it. r²SCAN puts the magnetic metals Cr, Fe and Co too low in energy beside many of their compounds, so one that has been made can seem unstable, most of all where that element is among its competing phases.", "r²SCAN can give a metal moments that are too large, or that the real one lacks, and can choose the wrong order."], "caution": "The crystal's structure or ground state is in some doubt; see the notes after the results.", "values": {"log_moment_slope_with_log_volume": 19.3, "hydrostatic_bulk_modulus_GPa": 91.1}, "structure": {"cell": {"a": 11.427, "c": 3.975}, "sites": [["Yb", "1a", 0, 0, 0], ["Yb", "4n", 0.2564, 0.5, 0], ["Fe", "4l", 0.2953, 0, 0], ["Al", "1d", 0.5, 0.5, 0.5], ["Al", "4j", 0.207, 0.207, 0], ["Al", "4k", 0.3326, 0.3326, 0.5], ["Al", "8q", 0.1138, 0.3713, 0.5], ["Si", "2f", 0, 0.5, 0], ["Si", "4m", 0.1796, 0, 0.5]], "relaxed_in": "r²SCAN", "starting_structure": "a calculated one from the Materials Project"}, "ground_state": {"method": "r²SCAN", "program": "dft", "energy_above_hull_meV_per_atom": 90, "magnetic_order": "antiferromagnetic", "kind_of_order_is_decided_in_this_method": false}, "notes_on_the_results": {"notes": ["With 2% less and more volume (steps of 0.02 in ln V), and the shape and atoms relaxed, in the same magnetic order, the pressure changes by +1.92 and −1.73 GPa, which is a bulk modulus of 91.1 GPa. Each 1% of volume changes a by 0.35% and c by 0.30%.", "The integral of the spin density's size, which is 0.11 μB per atom, changes by −42.93% when squeezed and by +34.37% when stretched, so d ln m/d ln V is 19.33.", "The remaining notes are on the crystal's structure and ground state.", "The magnetic order is undecided, since the lowest states are too close to rank with confidence.", "Spin–orbit coupling takes the ground state's density of states at the Fermi level from 0.39 to 0.53 per eV per atom."]}, "run_times": {"this_property": ["r²SCAN relaxation in a fixed cell, 6 runs (64 atoms, 90 k-points, spin-polarised): from 5.1 min (2 steps) to 27 min (5 steps) on 16 vCPUs, summing to 63 min."]}}